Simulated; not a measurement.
{"material": "TiNi on Si(001)", "family": "metallic compounds on silicon and germanium", "design": {"semiconductor": "Si", "face": "(001)", "contact": "TiNi"}, "name": "TiNi on Si(001)", "semiconductor": "Si", "semiconductor_face": "(001)", "contact": "TiNi", "contact_structure": "relaxed from COD 9010010", "contact_space_group": "P2_1/m", "spin": "none, so any magnetic order is left out", "terminating_element": null, "segregated_element": null, "method": "Periodic cells of alternating semiconductor and contact, each with two interfaces and its own orientation of the contact, which takes the strain. The learned potential PET-MAD chose each cell's endings and arrangement. Our DFT code then relaxed all but the semiconductor's middle in r²SCAN (PAW, 480 eV). A barrier joins r²SCAN's Fermi level to the bulk's HSE06 band edges through the electrostatic potential in that middle, with spin–orbit coupling in the valence edge. It and the interface energy are means of the cell's two interfaces. The interface energy is against the bulk semiconductor and the strained contact, whose strain energy is the learned potential's, at the chemical potentials given, which are in the middle of any range that is left free, and against the pure element for any added atoms. That with no reservoir has each cell at the potentials that favour it least, of those that the two crystals allow. A relaxation has settled once its forces are under 0.12 eV/Å and the next step promises under 0.03 eV, or once they are under 0.35 eV/Å and two steps have gained under 0.03 eV.", "check_against_measurements": {"summary": "This method failed its comparison with measurements on such contacts. Against published barriers of 12 compound contacts on Si and Ge, half of them sputtered nitrides and most with one reading, it was 0.30 eV off (root mean square). The difference between two contacts was 0.36 eV off, which is worse than the 0.26 eV of predicting none, and had the right sign in only 7 of 18 pairs that differ by 0.2 eV or more. Three of the nitrides, including the worst miss, had an amorphous layer at the interface, which the calculation lacks, but it fails without them too. SiGe and interface energies are unchecked. So these values are this method's, and aren't known to be a real contact's.", "properties": {}}, "notes": ["every interface is clean and at 0 K; the search lets the outer 3 to 4 Å of each crystal mix, which for a reactive metal can take up most or all of the contact, as that may be only 11 Å thick", "the search is short and can miss the lowest arrangement, and the barriers have no image lowering or band bending", "the k-mesh is shifted to leave out the zone's centre, so states at a band's very edge aren't sampled; a negative barrier means that the Fermi level lies in the band, and its size is rough", "VASP supplied the band edges' small steps from the k-mesh to the true extrema, and the spin–orbit shift"], "caution": "Some of these results are doubtful; see the notes after them.", "electron_barrier_eV": 0.31, "hole_barrier_eV": 0.81, "hse06_band_gap_eV": 1.12, "interface_energy_J_per_m2": -0.21, "interface_energy_with_no_reservoir_J_per_m2": 0.02, "values_are": "means over the cells", "cells_without_a_result": 0, "barrier_standard_error_eV": 0.11, "barrier_standard_error_is": "from the difference between a cell's two interfaces", "chemical_potentials_against_the_elements_eV": {"Si": 0.0, "Ti": -0.41, "Ni": -0.41}, "cells": [{"contact_face": "(001)", "contact_strains_percent": [-0.7, -3.2], "area_angstrom2": 88.8, "formula": "Ni50Si108Ti34", "electron_barrier_eV": 0.24, "hole_barrier_eV": 0.87, "interface_energy_J_per_m2": -0.31, "depth_of_the_deepest_atom_whose_bonding_differs_from_the_bulks_angstrom": 4.1, "k_mesh": [4, 2, 1], "largest_force_eV_per_angstrom": 0.04, "relaxation_settled": true, "thickest_mixed_layer_angstrom": 3.0, "contact_atoms": 84, "contact_atoms_over_3.6_angstrom_from_the_semiconductors": 32, "structure_from_the_learned_potential": {"lattice_angstrom": [[7.693, 0.0, 0.0], [0.0, 11.539, 0.0], [1.945, 1.949, 34.761]], "species": ["Ti", "Ti", "Ti", "Ti", "Ti", "Ti", "Ti", "Ti", "Ni", "Ni", "Ni", "Ni", "Ni", "Ni", "Ni", "Ni", "Si", "Si", "Si", "Ni", "Si", "Ni", "Si", "Si", "Si", "Ni", "Ni", "Ni", "Ni", "Ni", "Ni", "Si", "Ni", "Si", "Si", "Si", "Si", "Ti", "Si", "Si", "Si", "Si", "Si", "Si", "Si", "Si", "Si", "Si", "Si", "Si", "Si", "Si", "Si", "Si", "Si", "Si", "Si", "Si", "Si", "Si", "Si", "Si", "Si", "Si", "Si", "Si", "Si", "Si", "Si", "Si", "Si", "Si", "Si", "Si", "Si", "Si", "Si", "Si", "Si", "Si", "Si", "Si", "Si", "Si", "Si", "Si", "Si", "Si", "Si", "Si", "Si", "Si", "Si", "Si", "Si", "Si", "Si", "Si", "Si", "Si", "Si", "Si", "Si", "Si", "Si", "Si", "Si", "Si", "Si", "Si", "Si", "Si", "Si", "Si", "Si", "Si", "Si", "Si", "Si", "Si", "Si", "Si", "Ti", "Si", "Si", "Si", "Si", "Ni", "Si", "Ni", "Ni", "Ni", "Ni", "Ni", "Ni", "Si", "Si", "Si", "Si", "Ni", "Ni", "Si", "Si", "Si", "Ni", "Ni", "Ni", "Ni", "Ni", "Ni", "Ni", "Ti", "Ti", "Ni", "Ti", "Ti", "Ti", "Ti", "Ti", "Ti", "Ti", "Ti", "Ti", "Ti", "Ti", "Ti", "Ti", "Ti", "Ni", "Ni", "Ni", "Ni", "Ni", "Ni", "Ni", "Ni", "Ni", "Ni", "Ni", "Ni", "Ni", "Ni", "Ni", "Ni", "Ti", "Ti", "Ti", "Ti", "Ti", "Ti", "Ti", "Ti"], "cartesian_positions_angstrom": [[6.064, 0.582, -14.374], [1.561, 0.127, -14.437], [5.577, 6.056, -14.393], [2.176, 5.834, -14.29], [1.751, 8.946, -13.77], [5.991, 9.036, -13.719], [1.533, 2.92, -13.609], [6.094, 3.194, -13.536], [3.794, 3.798, -14.227], [7.718, 7.155, -13.677], [3.875, 7.722, -13.593], [7.711, 4.981, -12.974], [3.787, 1.322, -13.137], [3.847, 10.265, -12.806], [7.684, 10.496, -12.558], [7.661, 1.365, -12.42], [3.923, 5.67, -12.433], [2.03, 0.106, -11.991], [5.632, 0.058, -11.968], [5.816, 7.032, -11.824], [7.712, 8.326, -11.744], [1.914, 7.023, -11.818], [3.827, 3.265, -11.938], [7.711, 3.409, -11.417], [3.853, 8.231, -11.425], [5.728, 4.626, -11.227], [2.021, 4.626, -11.302], [1.932, 9.556, -11.081], [5.769, 9.537, -11.061], [1.989, 2.136, -10.972], [5.678, 2.126, -10.999], [7.711, 5.912, -10.695], [3.861, 6.158, -10.274], [7.693, 1.242, -10.036], [3.841, 1.168, -10.124], [7.697, 10.39, -10.067], [3.849, 10.349, -10.045], [3.849, 3.769, -9.328], [5.745, 5.816, -9.114], [1.962, 5.827, -9.144], [1.911, 9.636, -8.765], [5.794, 9.635, -8.755], [1.899, 1.907, -8.689], [5.803, 1.904, -8.705], [5.789, 7.629, -7.553], [1.911, 7.628, -7.562], [1.888, 3.959, -7.529], [5.805, 3.946, -7.52], [1.942, 11.521, -7.383], [5.755, 11.526, -7.385], [3.849, -0.002, -6.053], [3.844, 3.858, -6.15], [3.847, 7.672, -6.178], [0.001, 0.004, -6.074], [0.003, 3.869, -6.124], [0.006, 7.68, -6.152], [3.846, 1.923, -4.76], [3.846, 5.77, -4.76], [3.846, 9.616, -4.76], [0.0, 1.923, -4.76], [0.0, 5.77, -4.76], [0.0, 9.616, -4.76], [5.77, 9.616, -3.4], [5.77, 1.923, -3.4], [5.77, 5.77, -3.4], [1.923, 9.616, -3.4], [1.923, 1.923, -3.4], [1.923, 5.77, -3.4], [5.77, 11.539, -2.04], [5.77, 3.846, -2.04], [5.77, 7.693, -2.04], [1.923, 11.539, -2.04], [1.923, 3.846, -2.04], [1.923, 7.693, -2.04], [0.0, 7.693, -0.68], [0.0, 0.0, -0.68], [0.0, 3.846, -0.68], [3.846, 7.693, -0.68], [3.846, 0.0, -0.68], [3.846, 3.846, -0.68], [0.0, 9.616, 0.68], [0.0, 1.923, 0.68], [0.0, 5.77, 0.68], [3.846, 9.616, 0.68], [3.846, 1.923, 0.68], [3.846, 5.77, 0.68], [1.923, 5.77, 2.04], [1.923, 9.616, 2.04], [1.923, 1.923, 2.04], [5.77, 5.77, 2.04], [5.77, 9.616, 2.04], [5.77, 1.923, 2.04], [1.923, 7.693, 3.4], [1.923, 11.539, 3.4], [1.923, 3.846, 3.4], [5.77, 7.693, 3.4], [5.77, 11.539, 3.4], [5.77, 3.846, 3.4], [3.846, 3.846, 4.76], [3.846, 7.693, 4.76], [3.846, 0.0, 4.76], [0.0, 3.846, 4.76], [0.0, 7.693, 4.76], [0.0, 0.0, 4.76], [3.847, 5.766, 6.074], [3.84, 9.629, 6.153], [3.844, 1.902, 6.123], [7.692, 5.773, 6.051], [7.692, 9.636, 6.179], [7.696, 1.911, 6.153], [1.906, 5.787, 7.38], [5.786, 5.778, 7.383], [1.96, 1.809, 7.529], [5.735, 1.814, 7.516], [1.934, 9.68, 7.563], [5.75, 9.676, 7.553], [5.742, 3.857, 8.697], [1.949, 3.862, 8.684], [1.936, 7.67, 8.768], [5.746, 7.667, 8.757], [5.8, 11.491, 9.111], [1.885, 11.483, 9.148], [7.693, 1.997, 9.327], [7.687, 6.96, 10.051], [3.842, 6.915, 10.073], [7.697, 4.602, 10.121], [3.849, 4.523, 10.024], [7.68, 11.152, 10.281], [3.829, 11.395, 10.694], [5.86, 3.642, 10.992], [1.852, 3.632, 10.969], [1.91, 7.751, 11.082], [5.768, 7.77, 11.065], [5.806, 1.141, 11.215], [1.821, 1.142, 11.304], [7.683, 9.08, 11.424], [3.822, 2.36, 11.412], [7.711, 2.508, 11.936], [3.823, 8.984, 11.742], [1.926, 10.284, 11.822], [5.719, 10.276, 11.826], [1.812, 5.659, 11.995], [5.904, 5.706, 11.976], [7.607, 11.643, 12.441], [3.848, 6.814, 12.556], [3.875, 4.406, 12.403], [7.689, 7.045, 12.806], [7.748, 4.448, 13.147], [3.827, 0.788, 12.972], [7.656, 9.581, 13.594], [3.814, 10.156, 13.675], [5.447, 2.57, 13.524], [2.318, 2.858, 13.612], [0.052, 1.97, 14.227], [5.538, 8.265, 13.72], [2.092, 8.362, 13.769], [1.67, 11.481, 14.287], [5.958, 11.238, 14.4], [2.293, 5.641, 14.444], [5.46, 5.164, 14.382], [7.524, 6.858, 15.499], [4.185, 6.768, 16.004], [7.895, 9.701, 16.073], [3.706, 9.717, 16.024], [7.501, 0.977, 16.504], [3.884, 1.013, 15.601], [8.05, 3.983, 15.795], [3.641, 3.931, 16.17], [5.816, 8.522, 16.346], [2.0, 7.966, 16.266], [5.64, 11.162, 16.872], [1.948, 11.222, 16.759], [5.773, 2.538, 15.984], [1.878, 2.149, 16.24], [5.952, 4.875, 16.796], [1.867, 5.636, 16.899], [7.707, 5.188, 18.76], [3.911, 5.565, 18.514], [7.842, 8.088, 17.888], [3.844, 8.044, 18.003], [7.671, 10.737, 18.41], [3.793, 11.274, 18.494], [7.528, 2.837, 17.97], [3.921, 2.071, 17.868], [5.977, 6.742, 18.261], [1.907, 6.701, 19.163], [5.604, 9.551, 18.687], [2.074, 9.532, 18.737], [5.953, 0.853, 19.263], [1.614, 0.943, 18.762], [5.436, 3.734, 18.969], [2.136, 3.781, 18.622]]}, "structure_relaxed_in_r2scan": {"lattice_angstrom": [[7.693, 0.0, 0.0], [0.0, 11.539, 0.0], [1.936, 2.005, 34.803]], "species": ["Ti", "Ti", "Ti", "Ti", "Ti", "Ti", "Ti", "Ti", "Ni", "Ni", "Ni", "Ni", "Ni", "Ni", "Ni", "Ni", "Si", "Si", "Si", "Ni", "Si", "Ni", "Si", "Si", "Si", "Ni", "Ni", "Ni", "Ni", "Ni", "Ni", "Si", "Ni", "Si", "Si", "Si", "Si", "Ti", "Si", "Si", "Si", "Si", "Si", "Si", "Si", "Si", "Si", "Si", "Si", "Si", "Si", "Si", "Si", "Si", "Si", "Si", "Si", "Si", "Si", "Si", "Si", "Si", "Si", "Si", "Si", "Si", "Si", "Si", "Si", "Si", "Si", "Si", "Si", "Si", "Si", "Si", "Si", "Si", "Si", "Si", "Si", "Si", "Si", "Si", "Si", "Si", "Si", "Si", "Si", "Si", "Si", "Si", "Si", "Si", "Si", "Si", "Si", "Si", "Si", "Si", "Si", "Si", "Si", "Si", "Si", "Si", "Si", "Si", "Si", "Si", "Si", "Si", "Si", "Si", "Si", "Si", "Si", "Si", "Si", "Si", "Si", "Si", "Ti", "Si", "Si", "Si", "Si", "Ni", "Si", "Ni", "Ni", "Ni", "Ni", "Ni", "Ni", "Si", "Si", "Si", "Si", "Ni", "Ni", "Si", "Si", "Si", "Ni", "Ni", "Ni", "Ni", "Ni", "Ni", "Ni", "Ti", "Ti", "Ni", "Ti", "Ti", "Ti", "Ti", "Ti", "Ti", "Ti", "Ti", "Ti", "Ti", "Ti", "Ti", "Ti", "Ti", "Ni", "Ni", "Ni", "Ni", "Ni", "Ni", "Ni", "Ni", "Ni", "Ni", "Ni", "Ni", "Ni", "Ni", "Ni", "Ni", "Ti", "Ti", "Ti", "Ti", "Ti", "Ti", "Ti", "Ti"], "cartesian_positions_angstrom": [[6.049, 0.602, -14.436], [1.485, 0.014, -14.473], [5.55, 6.059, -14.361], [2.226, 5.742, -14.266], [1.741, 8.899, -13.802], [6.051, 9.052, -13.764], [1.492, 2.779, -13.654], [6.087, 3.14, -13.515], [3.782, 3.67, -14.258], [7.73, 7.105, -13.658], [3.917, 7.762, -13.606], [7.741, 4.928, -13.031], [3.784, 1.229, -13.32], [3.842, 10.268, -12.811], [7.682, 10.503, -12.516], [7.621, 1.354, -12.366], [3.923, 5.687, -12.4], [2.032, 0.176, -12.049], [5.611, 0.102, -12.011], [5.809, 7.06, -11.824], [7.712, 8.332, -11.767], [1.916, 7.035, -11.809], [3.803, 3.189, -11.982], [7.726, 3.418, -11.425], [3.852, 8.24, -11.439], [5.741, 4.656, -11.242], [2.039, 4.631, -11.316], [1.935, 9.579, -11.097], [5.762, 9.552, -11.064], [1.956, 2.17, -10.918], [5.701, 2.181, -10.929], [7.715, 5.93, -10.743], [3.864, 6.207, -10.238], [7.681, 1.228, -10.002], [3.839, 1.193, -10.093], [7.692, 10.406, -10.058], [3.849, 10.39, -10.07], [3.861, 3.772, -9.376], [5.755, 5.778, -9.114], [1.945, 5.79, -9.154], [1.91, 9.629, -8.79], [5.793, 9.63, -8.773], [1.893, 1.928, -8.658], [5.789, 1.934, -8.66], [5.791, 7.615, -7.57], [1.914, 7.613, -7.584], [1.886, 3.972, -7.508], [5.8, 3.964, -7.483], [1.937, 11.512, -7.395], [5.749, 11.521, -7.391], [3.842, -0.007, -6.061], [3.839, 3.864, -6.138], [3.846, 7.671, -6.186], [-0.002, 0.0, -6.083], [0.003, 3.87, -6.108], [0.009, 7.68, -6.164], [3.846, 1.923, -4.76], [3.846, 5.77, -4.76], [3.846, 9.616, -4.76], [0.0, 1.923, -4.76], [0.0, 5.77, -4.76], [0.0, 9.616, -4.76], [5.77, 9.616, -3.4], [5.77, 1.923, -3.4], [5.77, 5.77, -3.4], [1.923, 9.616, -3.4], [1.923, 1.923, -3.4], [1.923, 5.77, -3.4], [5.77, 11.539, -2.04], [5.77, 3.846, -2.04], [5.77, 7.693, -2.04], [1.923, 11.539, -2.04], [1.923, 3.846, -2.04], [1.923, 7.693, -2.04], [0.0, 7.693, -0.68], [0.0, 0.0, -0.68], [0.0, 3.846, -0.68], [3.846, 7.693, -0.68], [3.846, 0.0, -0.68], [3.846, 3.846, -0.68], [0.0, 9.616, 0.68], [0.0, 1.923, 0.68], [0.0, 5.77, 0.68], [3.846, 9.616, 0.68], [3.846, 1.923, 0.68], [3.846, 5.77, 0.68], [1.923, 5.77, 2.04], [1.923, 9.616, 2.04], [1.923, 1.923, 2.04], [5.77, 5.77, 2.04], [5.77, 9.616, 2.04], [5.77, 1.923, 2.04], [1.923, 7.693, 3.4], [1.923, 11.539, 3.4], [1.923, 3.846, 3.4], [5.77, 7.693, 3.4], [5.77, 11.539, 3.4], [5.77, 3.846, 3.4], [3.846, 3.846, 4.76], [3.846, 7.693, 4.76], [3.846, 0.0, 4.76], [0.0, 3.846, 4.76], [0.0, 7.693, 4.76], [0.0, 0.0, 4.76], [3.848, 5.769, 6.082], [3.837, 9.628, 6.164], [3.843, 1.899, 6.107], [7.696, 5.776, 6.06], [7.691, 9.637, 6.185], [7.7, 1.905, 6.137], [1.909, 5.793, 7.393], [5.79, 5.784, 7.39], [1.96, 1.794, 7.507], [5.739, 1.801, 7.481], [1.931, 9.692, 7.582], [5.748, 9.69, 7.569], [5.749, 3.831, 8.659], [1.953, 3.837, 8.657], [1.935, 7.675, 8.788], [5.746, 7.674, 8.771], [5.786, 11.526, 9.11], [1.9, 11.514, 9.151], [7.677, 1.993, 9.371], [7.69, 6.911, 10.068], [3.846, 6.897, 10.055], [7.7, 4.569, 10.091], [3.857, 4.535, 10.001], [7.675, 11.096, 10.236], [3.823, 11.369, 10.736], [5.838, 3.582, 10.929], [1.889, 3.592, 10.916], [1.912, 7.722, 11.094], [5.776, 7.75, 11.061], [5.796, 1.106, 11.234], [1.805, 1.13, 11.312], [7.687, 9.063, 11.432], [3.812, 2.341, 11.42], [7.734, 2.57, 11.977], [3.827, 8.968, 11.763], [1.93, 10.265, 11.809], [5.73, 10.241, 11.822], [1.814, 5.586, 12.045], [5.926, 5.662, 12.007], [7.614, 11.615, 12.399], [3.856, 6.795, 12.514], [3.917, 4.403, 12.364], [7.698, 7.031, 12.802], [7.755, 4.527, 13.312], [3.796, 0.823, 13.021], [7.624, 9.535, 13.598], [3.808, 10.188, 13.657], [5.449, 2.606, 13.511], [2.354, 2.971, 13.649], [0.063, 2.078, 14.251], [5.491, 8.242, 13.76], [2.104, 8.392, 13.796], [1.621, 11.549, 14.261], [5.987, 11.229, 14.359], [2.359, 5.734, 14.469], [5.488, 5.143, 14.428], [7.483, 6.895, 15.496], [4.255, 6.791, 16.066], [7.913, 9.708, 16.067], [3.684, 9.73, 16.012], [7.426, 0.982, 16.493], [3.912, 1.018, 15.601], [8.14, 4.029, 15.831], [3.632, 3.98, 16.21], [5.812, 8.579, 16.406], [2.003, 7.978, 16.251], [5.591, 11.135, 16.901], [1.952, 11.22, 16.774], [5.743, 2.604, 15.934], [1.855, 2.108, 16.229], [6.008, 4.913, 16.85], [1.872, 5.692, 16.977], [7.731, 5.143, 18.863], [3.925, 5.641, 18.566], [7.885, 8.149, 17.895], [3.828, 8.069, 18.023], [7.662, 10.707, 18.391], [3.779, 11.308, 18.543], [7.464, 2.835, 17.947], [3.907, 2.057, 17.822], [6.049, 6.767, 18.304], [1.87, 6.732, 19.2], [5.562, 9.578, 18.73], [2.096, 9.558, 18.789], [5.991, 0.853, 19.3], [1.527, 0.958, 18.731], [5.333, 3.722, 18.967], [2.149, 3.77, 18.59]]}}, {"contact_face": "(001)", "contact_strains_percent": [2.6, -6.4], "area_angstrom2": 44.4, "formula": "Ni25Si53Ti24", "electron_barrier_eV": 0.41, "hole_barrier_eV": 0.71, "interface_energy_J_per_m2": -0.32, "rough_electron_barriers_at_the_semiconductors_upper_and_lower_faces_from_the_field_in_its_middle_eV": [0.68, 0.14], "depth_of_the_deepest_atom_whose_bonding_differs_from_the_bulks_angstrom": 4.1, "k_mesh": [6, 4, 1], "largest_force_eV_per_angstrom": 0.112, "relaxation_settled": true, "thickest_mixed_layer_angstrom": 2.7, "contact_atoms": 49, "contact_atoms_over_3.6_angstrom_from_the_semiconductors": 18, "structure_from_the_learned_potential": {"lattice_angstrom": [[3.846, 3.846, 0.0], [-7.693, 3.846, 0.0], [1.147, -3.915, 36.513]], "species": ["Ti", "Ti", "Ti", "Ti", "Ni", "Ni", "Ni", "Ni", "Ni", "Ni", "Si", "Ni", "Si", "Ni", "Ti", "Ti", "Si", "Si", "Si", "Ti", "Ti", "Si", "Si", "Si", "Si", "Si", "Si", "Si", "Si", "Si", "Si", "Si", "Si", "Si", "Si", "Si", "Si", "Si", "Si", "Si", "Si", "Si", "Si", "Si", "Si", "Si", "Si", "Si", "Si", "Si", "Si", "Si", "Si", "Si", "Si", "Si", "Si", "Si", "Si", "Si", "Si", "Si", "Si", "Si", "Ti", "Ti", "Ni", "Si", "Si", "Si", "Ti", "Ti", "Si", "Ni", "Ni", "Si", "Ni", "Ni", "Ni", "Ni", "Ni", "Ni", "Ti", "Ti", "Ti", "Ti", "Ti", "Ti", "Ti", "Ti", "Ni", "Ni", "Ni", "Ni", "Ni", "Ni", "Ni", "Ni", "Ti", "Ti", "Ti", "Ti"], "cartesian_positions_angstrom": [[-0.993, 4.052, -14.764], [-3.012, 2.236, -14.74], [-3.975, 6.99, -14.67], [-5.897, 5.067, -14.612], [-1.701, 6.34, -14.166], [-3.467, 4.599, -14.101], [1.364, 3.638, -14.061], [-0.668, 1.588, -14.06], [-1.992, 3.14, -12.586], [-0.183, 5.063, -12.533], [-4.618, 3.584, -12.495], [-4.973, 5.977, -12.385], [0.304, 2.686, -12.322], [-6.916, 4.103, -12.289], [2.132, 4.619, -11.798], [-2.549, 5.349, -11.716], [-3.255, 2.65, -10.74], [-4.201, 6.683, -10.323], [0.211, 1.433, -10.216], [-0.622, 3.926, -10.112], [-5.252, 4.013, -10.07], [-2.352, 5.634, -9.072], [-1.921, 1.768, -8.976], [1.837, 2.149, -8.703], [-1.934, 3.806, -7.594], [-5.76, 3.789, -7.54], [1.885, 3.959, -7.319], [-3.841, 3.822, -6.163], [3.893, 3.849, -6.121], [-0.084, 3.864, -6.094], [-3.846, 5.77, -4.76], [0.0, 1.923, -4.76], [0.0, 5.77, -4.76], [-1.923, 1.923, -3.4], [-1.923, 5.77, -3.4], [1.923, 1.923, -3.4], [-1.923, 3.846, -2.04], [-5.77, 3.846, -2.04], [1.923, 3.846, -2.04], [3.846, 3.846, -0.68], [0.0, 3.846, -0.68], [-3.846, 3.846, -0.68], [0.0, 1.923, 0.68], [0.0, 5.77, 0.68], [-3.846, 5.77, 0.68], [-1.923, 5.77, 2.04], [1.923, 1.923, 2.04], [-1.923, 1.923, 2.04], [-5.77, 3.846, 3.4], [1.923, 3.846, 3.4], [-1.923, 3.846, 3.4], [0.0, 3.846, 4.76], [-3.846, 3.846, 4.76], [0.0, 0.0, 4.76], [0.008, 5.727, 6.176], [-3.835, 5.752, 6.103], [-0.013, 1.979, 6.111], [1.934, 1.998, 7.435], [-1.96, 5.675, 7.535], [-1.888, 1.96, 7.55], [-6.307, 3.871, 8.571], [2.745, 3.905, 8.707], [-0.25, 3.628, 9.562], [-2.514, 3.831, 9.03], [1.741, 2.081, 10.186], [-4.786, 2.554, 10.363], [-3.536, 7.482, 10.526], [-3.589, 5.252, 10.786], [-0.594, 1.773, 11.084], [1.033, 4.712, 11.162], [-2.063, 3.661, 11.918], [2.757, 2.943, 12.587], [-6.718, 4.708, 12.704], [-2.521, 6.21, 12.722], [-4.464, 4.314, 12.749], [-0.226, 5.8, 12.831], [0.329, 3.171, 12.886], [-1.594, 1.456, 13.126], [-1.226, 4.603, 14.392], [-2.984, 2.937, 14.53], [-5.9, 5.718, 14.584], [-3.932, 7.679, 14.572], [-5.414, 3.194, 15.056], [-3.57, 5.221, 15.118], [1.143, 4.28, 15.152], [-0.662, 2.281, 15.261], [-1.448, 4.455, 17.053], [-4.338, 7.321, 17.079], [-3.361, 2.539, 17.119], [-6.217, 5.359, 17.103], [-5.806, 2.938, 17.662], [-1.012, 1.973, 17.713], [-3.882, 4.885, 17.694], [0.901, 3.903, 17.667], [-2.438, 3.442, 19.271], [-5.311, 6.344, 19.282], [-0.516, 5.358, 19.292], [-7.229, 4.398, 19.267], [-2.951, 5.765, 19.855], [-2.009, 0.999, 19.884], [-4.89, 3.866, 19.876], [-0.099, 2.925, 19.85]]}, "structure_relaxed_in_r2scan": {"lattice_angstrom": [[3.846, 3.846, 0.0], [-7.693, 3.846, 0.0], [1.133, -3.95, 36.455]], "species": ["Ti", "Ti", "Ti", "Ti", "Ni", "Ni", "Ni", "Ni", "Ni", "Ni", "Si", "Ni", "Si", "Ni", "Ti", "Ti", "Si", "Si", "Si", "Ti", "Ti", "Si", "Si", "Si", "Si", "Si", "Si", "Si", "Si", "Si", "Si", "Si", "Si", "Si", "Si", "Si", "Si", "Si", "Si", "Si", "Si", "Si", "Si", "Si", "Si", "Si", "Si", "Si", "Si", "Si", "Si", "Si", "Si", "Si", "Si", "Si", "Si", "Si", "Si", "Si", "Si", "Si", "Si", "Si", "Ti", "Ti", "Ni", "Si", "Si", "Si", "Ti", "Ti", "Si", "Ni", "Ni", "Si", "Ni", "Ni", "Ni", "Ni", "Ni", "Ni", "Ti", "Ti", "Ti", "Ti", "Ti", "Ti", "Ti", "Ti", "Ni", "Ni", "Ni", "Ni", "Ni", "Ni", "Ni", "Ni", "Ti", "Ti", "Ti", "Ti"], "cartesian_positions_angstrom": [[-1.044, 4.014, -14.719], [-3.077, 2.205, -14.711], [-4.002, 6.955, -14.678], [-5.946, 5.057, -14.589], [-1.737, 6.327, -14.18], [-3.509, 4.582, -14.123], [1.329, 3.619, -14.094], [-0.719, 1.546, -14.104], [-2.06, 3.103, -12.59], [-0.227, 5.009, -12.528], [-4.647, 3.57, -12.501], [-4.986, 5.98, -12.392], [0.257, 2.637, -12.352], [-6.942, 4.086, -12.322], [2.096, 4.572, -11.773], [-2.573, 5.33, -11.72], [-3.372, 2.527, -10.741], [-4.224, 6.68, -10.3], [0.227, 1.39, -10.264], [-0.762, 3.767, -10.167], [-5.234, 4.071, -10.08], [-2.308, 5.679, -9.108], [-1.96, 1.738, -9.006], [1.772, 2.14, -8.691], [-1.92, 3.837, -7.612], [-5.776, 3.787, -7.53], [1.884, 3.963, -7.322], [-3.834, 3.818, -6.178], [3.885, 3.849, -6.107], [-0.084, 3.87, -6.092], [-3.846, 5.77, -4.76], [0.0, 1.923, -4.76], [0.0, 5.77, -4.76], [-1.923, 1.923, -3.4], [-1.923, 5.77, -3.4], [1.923, 1.923, -3.4], [-1.923, 3.846, -2.04], [-5.77, 3.846, -2.04], [1.923, 3.846, -2.04], [3.846, 3.846, -0.68], [0.0, 3.846, -0.68], [-3.846, 3.846, -0.68], [0.0, 1.923, 0.68], [0.0, 5.77, 0.68], [-3.846, 5.77, 0.68], [-1.923, 5.77, 2.04], [1.923, 1.923, 2.04], [-1.923, 1.923, 2.04], [-5.77, 3.846, 3.4], [1.923, 3.846, 3.4], [-1.923, 3.846, 3.4], [0.0, 3.846, 4.76], [-3.846, 3.846, 4.76], [0.0, 0.0, 4.76], [0.062, 5.738, 6.196], [-3.787, 5.762, 6.125], [0.024, 1.969, 6.085], [1.951, 2.003, 7.417], [-1.901, 5.614, 7.581], [-1.795, 2.031, 7.587], [-6.292, 3.873, 8.536], [2.83, 3.938, 8.69], [-0.511, 3.546, 9.422], [-2.908, 3.826, 9.099], [1.641, 2.162, 10.12], [-4.991, 2.189, 10.203], [-3.437, 7.503, 10.544], [-3.728, 5.296, 10.831], [-0.66, 1.693, 11.069], [0.926, 4.601, 11.068], [-2.153, 3.582, 11.734], [2.67, 2.938, 12.538], [-6.764, 4.657, 12.719], [-2.584, 6.166, 12.728], [-4.484, 4.257, 12.787], [-0.291, 5.731, 12.77], [0.242, 3.131, 12.841], [-1.694, 1.404, 13.079], [-1.282, 4.578, 14.399], [-3.066, 2.864, 14.536], [-5.938, 5.691, 14.585], [-4.017, 7.595, 14.574], [-5.484, 3.188, 15.041], [-3.604, 5.164, 15.082], [1.113, 4.231, 15.12], [-0.71, 2.243, 15.18], [-1.471, 4.416, 17.033], [-4.363, 7.296, 17.051], [-3.389, 2.508, 17.085], [-6.251, 5.34, 17.076], [-5.819, 2.914, 17.619], [-1.024, 1.957, 17.663], [-3.902, 4.867, 17.649], [0.883, 3.887, 17.63], [-2.462, 3.418, 19.23], [-5.34, 6.323, 19.245], [-0.53, 5.344, 19.259], [-7.246, 4.372, 19.233], [-2.958, 5.756, 19.798], [-2.005, 0.974, 19.832], [-4.904, 3.864, 19.828], [-0.116, 2.919, 19.803]]}}, {"contact_face": "(010)", "contact_strains_percent": [0.5, -5.3], "area_angstrom2": 103.6, "formula": "Ni65Si136Ti66", "electron_barrier_eV": 0.29, "hole_barrier_eV": 0.83, "interface_energy_J_per_m2": 0.0, "rough_electron_barriers_at_the_semiconductors_upper_and_lower_faces_from_the_field_in_its_middle_eV": [0.08, 0.5], "k_mesh": [4, 2, 1], "largest_force_eV_per_angstrom": 0.038, "relaxation_settled": true, "thickest_mixed_layer_angstrom": 4.4, "contact_atoms": 131, "contact_atoms_over_3.6_angstrom_from_the_semiconductors": 68, "structure_from_the_learned_potential": {"lattice_angstrom": [[-7.693, -3.846, 0.0], [3.846, -11.539, 0.0], [-3.014, -0.268, 41.74]], "species": ["Ti", "Ti", "Ti", "Ti", "Ni", "Ti", "Ti", "Ni", "Ni", "Ti", "Ni", "Ni", "Ti", "Ni", "Ni", "Ti", "Ti", "Si", "Ni", "Si", "Ni", "Si", "Ti", "Si", "Ni", "Ti", "Ti", "Ni", "Ni", "Ti", "Ni", "Si", "Ti", "Si", "Si", "Si", "Si", "Si", "Si", "Ni", "Ti", "Ni", "Ni", "Ni", "Si", "Si", "Si", "Si", "Si", "Si", "Si", "Si", "Si", "Si", "Si", "Si", "Si", "Si", "Si", "Si", "Si", "Si", "Si", "Si", "Si", "Si", "Si", "Si", "Si", "Si", "Si", "Si", "Si", "Si", "Si", "Si", "Si", "Si", "Si", "Si", "Si", "Si", "Si", "Si", "Si", "Si", "Si", "Si", "Si", "Si", "Si", "Si", "Si", "Si", "Si", "Si", "Si", "Si", "Si", "Si", "Si", "Si", "Si", "Si", "Si", "Si", "Si", "Si", "Si", "Si", "Si", "Si", "Si", "Si", "Si", "Si", "Si", "Si", "Si", "Si", "Si", "Si", "Si", "Si", "Si", "Si", "Si", "Si", "Si", "Si", "Si", "Si", "Si", "Si", "Si", "Si", "Si", "Si", "Si", "Si", "Si", "Si", "Si", "Si", "Si", "Si", "Si", "Si", "Si", "Si", "Si", "Si", "Si", "Si", "Si", "Si", "Ti", "Si", "Si", "Si", "Ti", "Si", "Ti", "Ti", "Si", "Si", "Ti", "Si", "Ti", "Si", "Ti", "Ni", "Ni", "Ti", "Ni", "Ni", "Ni", "Ti", "Ni", "Ni", "Ti", "Si", "Si", "Si", "Si", "Ni", "Si", "Ti", "Ni", "Ni", "Ni", "Ti", "Ni", "Ni", "Ni", "Ni", "Ni", "Ti", "Ti", "Ti", "Ti", "Ti", "Ti", "Ti", "Ti", "Ti", "Ti", "Ti", "Ti", "Ti", "Ti", "Ni", "Ni", "Ni", "Ni", "Ni", "Ni", "Ni", "Ni", "Ni", "Ni", "Ni", "Ni", "Ni", "Ni", "Ni", "Ni", "Ti", "Ti", "Ti", "Ti", "Ti", "Ti", "Ti", "Ti", "Ti", "Ti", "Ti", "Ti", "Ti", "Ti", "Ti", "Ti", "Ni", "Ni", "Ni", "Ni", "Ni", "Ni", "Ni", "Ni", "Ni", "Ni", "Ni", "Ni", "Ni", "Ni", "Ni", "Ni", "Ti", "Ti", "Ti", "Ti", "Ti", "Ti", "Ti", "Ti"], "cartesian_positions_angstrom": [[1.411, -6.585, -16.1], [-3.0, -5.568, -15.858], [-2.595, -13.931, -15.545], [-0.052, -0.899, -15.471], [2.463, -10.308, -15.498], [-1.075, -11.585, -15.281], [-4.346, -8.041, -15.311], [1.224, -12.544, -15.392], [0.905, -3.86, -15.525], [0.317, -9.12, -15.19], [-4.1, -3.273, -15.337], [-5.424, -5.513, -15.184], [-1.528, -3.269, -15.188], [-2.262, -9.422, -15.069], [-0.619, -5.691, -14.95], [-4.253, -11.447, -14.339], [-1.89, -7.317, -13.809], [1.698, -5.466, -13.83], [1.026, -10.956, -13.541], [3.442, -10.469, -13.477], [0.666, -7.447, -13.541], [-3.219, -4.554, -13.515], [0.822, -2.754, -13.378], [-2.213, -12.795, -13.343], [-1.125, -1.218, -13.291], [-5.734, -3.97, -13.108], [-3.597, -1.94, -13.163], [-3.79, -9.153, -13.046], [-4.163, -6.457, -12.834], [-1.339, -10.207, -12.734], [-0.03, -5.182, -12.442], [-1.509, -3.462, -12.327], [1.762, -9.143, -11.898], [-3.589, -11.537, -11.727], [-5.533, -7.973, -11.714], [-0.417, -7.575, -11.576], [0.428, -11.606, -11.375], [0.018, -0.496, -11.395], [-2.84, -7.854, -11.446], [-2.066, -5.788, -11.282], [1.928, -6.488, -11.333], [-1.678, -12.795, -11.163], [-5.92, -5.805, -11.132], [-1.898, -1.705, -10.974], [-3.978, -4.995, -10.455], [-3.769, -13.727, -10.405], [-3.872, -2.621, -10.356], [-0.068, -5.107, -10.128], [-0.076, -9.616, -10.145], [-3.635, -9.593, -10.164], [-0.036, -2.703, -10.004], [2.005, -9.558, -8.955], [-2.053, -5.722, -8.934], [-1.89, -13.454, -8.908], [-5.715, -5.765, -8.852], [-5.742, -9.588, -8.844], [-1.986, -1.947, -8.762], [-1.876, -9.685, -8.672], [1.924, -11.493, -7.538], [-5.8, -3.839, -7.523], [-1.93, -7.642, -7.517], [1.939, -7.685, -7.512], [-5.72, -7.672, -7.484], [-1.976, -3.877, -7.459], [-1.894, -11.622, -7.417], [-3.822, -7.692, -6.109], [-3.89, -3.847, -6.113], [0.04, -11.541, -6.108], [0.003, -7.682, -6.146], [0.001, -3.852, -6.141], [-0.015, 0.011, -6.138], [-3.852, -11.548, -6.115], [-3.846, -5.77, -4.76], [-3.846, -1.923, -4.76], [0.0, -9.616, -4.76], [0.0, -5.77, -4.76], [0.0, -1.923, -4.76], [-3.846, -13.462, -4.76], [-3.846, -9.616, -4.76], [-1.923, -9.616, -3.4], [-1.923, -5.77, -3.4], [-1.923, -1.923, -3.4], [1.923, -9.616, -3.4], [1.923, -5.77, -3.4], [-5.77, -5.77, -3.4], [-1.923, -13.462, -3.4], [-1.923, -7.693, -2.04], [-1.923, -3.846, -2.04], [1.923, -11.539, -2.04], [1.923, -7.693, -2.04], [-5.77, -7.693, -2.04], [-5.77, -3.846, -2.04], [-1.923, -11.539, -2.04], [0.0, -11.539, -0.68], [0.0, -7.693, -0.68], [0.0, -3.846, -0.68], [3.846, -11.539, -0.68], [-3.846, -11.539, -0.68], [-3.846, -7.693, -0.68], [-3.846, -3.846, -0.68], [0.0, -9.616, 0.68], [0.0, -5.77, 0.68], [0.0, -1.923, 0.68], [-3.846, -13.462, 0.68], [-3.846, -9.616, 0.68], [-3.846, -5.77, 0.68], [-3.846, -1.923, 0.68], [-1.923, -1.923, 2.04], [1.923, -9.616, 2.04], [1.923, -5.77, 2.04], [-5.77, -5.77, 2.04], [-1.923, -13.462, 2.04], [-1.923, -9.616, 2.04], [-1.923, -5.77, 2.04], [1.923, -11.539, 3.4], [1.923, -7.693, 3.4], [-5.77, -7.693, 3.4], [-5.77, -3.846, 3.4], [-1.923, -11.539, 3.4], [-1.923, -7.693, 3.4], [-1.923, -3.846, 3.4], [0.0, -3.846, 4.76], [3.846, -11.539, 4.76], [-3.846, -11.539, 4.76], [-3.846, -7.693, 4.76], [-3.846, -3.846, 4.76], [0.0, -11.539, 4.76], [0.0, -7.693, 4.76], [0.04, -1.92, 6.117], [-3.848, -13.463, 6.123], [-3.892, -9.606, 6.124], [-3.868, -5.771, 6.133], [-3.865, -1.932, 6.13], [0.034, -9.618, 6.1], [-0.001, -5.773, 6.127], [-1.914, -9.608, 7.383], [-1.896, -1.92, 7.428], [-1.936, -5.76, 7.476], [-1.949, -13.5, 7.509], [1.936, -9.606, 7.498], [-5.761, -5.774, 7.54], [1.884, -5.783, 7.532], [-1.929, -11.501, 8.723], [1.978, -11.563, 8.793], [-1.882, -7.722, 8.787], [-1.901, -3.813, 8.818], [-5.837, -7.711, 8.88], [-5.716, -3.869, 8.947], [1.873, -7.701, 8.904], [-0.001, -11.483, 10.012], [-3.8, -7.927, 10.057], [-3.773, -11.513, 10.132], [-0.007, -0.122, 10.256], [-3.725, -3.569, 10.252], [-0.106, -3.821, 10.324], [-0.119, -7.628, 10.328], [-2.548, -5.776, 10.938], [0.077, -9.724, 11.502], [-3.518, -13.486, 11.507], [-0.201, -13.123, 11.596], [-5.524, -7.375, 11.649], [-4.102, -9.69, 11.72], [2.0, -7.99, 11.737], [-5.589, -3.98, 11.954], [0.058, -1.973, 11.937], [-0.061, -5.698, 11.821], [2.292, -11.491, 12.406], [-1.898, -9.967, 12.756], [-2.838, -3.31, 12.869], [-3.986, -5.789, 12.95], [-0.64, -7.621, 13.64], [1.726, -5.633, 13.158], [-4.273, -13.19, 13.546], [-1.8, -12.724, 13.632], [-1.821, -5.631, 13.462], [0.622, -9.977, 13.728], [-3.821, -10.77, 13.866], [-3.585, -8.198, 13.971], [-0.927, -2.15, 13.992], [-7.207, -3.904, 14.042], [-6.079, -6.284, 14.142], [1.793, -7.886, 14.212], [0.905, -12.501, 14.341], [-0.125, -4.403, 14.182], [-4.875, -3.711, 14.584], [-1.638, -9.761, 14.906], [2.349, -10.294, 15.205], [-3.4, -5.69, 15.584], [-0.539, -13.379, 15.928], [-4.603, -12.105, 16.028], [-3.742, -9.782, 16.159], [-2.305, -3.286, 15.867], [-0.946, -5.656, 15.958], [-5.996, -4.979, 16.172], [-2.266, -7.786, 16.147], [0.273, -3.285, 16.13], [0.561, -11.18, 16.138], [-2.951, -14.007, 16.069], [1.463, -6.02, 15.849], [0.174, -8.66, 16.14], [-0.795, -0.968, 16.244], [-1.813, -11.318, 16.681], [-4.91, -7.651, 16.568], [-2.678, -9.085, 18.312], [-4.013, -11.602, 18.294], [2.253, -10.162, 17.95], [-4.525, -3.777, 17.882], [0.586, -12.629, 18.205], [-6.199, -5.995, 18.338], [0.23, -4.583, 18.206], [-1.049, -6.899, 18.18], [-0.277, -9.979, 18.177], [-1.964, -13.183, 18.156], [-3.309, -15.351, 18.147], [-2.251, -4.643, 18.01], [-1.045, -2.37, 18.146], [-3.592, -6.657, 18.196], [-5.209, -9.432, 18.222], [1.235, -7.731, 18.109], [-2.414, -7.616, 20.289], [-3.922, -10.235, 20.247], [2.326, -8.718, 20.212], [-0.636, -13.876, 20.095], [1.04, -10.962, 20.096], [-5.914, -4.522, 20.268], [0.386, -3.088, 20.262], [-1.046, -5.453, 20.267], [-0.187, -8.779, 20.273], [-1.526, -11.362, 19.943], [-3.178, -13.75, 20.211], [-2.159, -3.207, 20.147], [-0.748, -0.772, 20.169], [-3.647, -5.461, 20.335], [-4.952, -7.906, 20.214], [1.261, -6.43, 20.33], [-2.629, -9.366, 22.022], [-4.174, -11.676, 22.263], [2.1, -10.215, 22.289], [-4.649, -3.458, 22.236], [0.624, -12.608, 21.967], [-6.066, -5.911, 22.457], [0.27, -4.49, 22.258], [-1.313, -6.857, 22.484], [-0.407, -10.374, 22.153], [-1.886, -12.709, 22.116], [-3.343, -15.141, 22.271], [-2.331, -4.519, 22.258], [-0.928, -2.178, 22.207], [-3.848, -7.105, 22.356], [-5.17, -9.36, 22.381], [0.997, -7.917, 22.332], [-2.626, -8.371, 24.171], [-4.064, -10.386, 24.45], [2.272, -8.748, 24.37], [-0.6, -13.45, 24.22], [0.848, -11.309, 24.185], [-5.717, -4.124, 24.294], [0.247, -3.034, 24.311], [-0.945, -5.127, 24.235], [-0.196, -9.004, 24.376], [-1.771, -11.236, 24.199], [-3.134, -13.61, 24.306], [-2.277, -2.953, 24.159], [-0.638, -0.706, 24.26], [-3.586, -5.474, 24.246], [-4.978, -8.026, 24.656], [1.127, -6.552, 24.464]]}, "structure_relaxed_in_r2scan": {"lattice_angstrom": [[-7.693, -3.846, 0.0], [3.846, -11.539, 0.0], [-3.066, -0.256, 41.691]], "species": ["Ti", "Ti", "Ti", "Ti", "Ni", "Ti", "Ti", "Ni", "Ni", "Ti", "Ni", "Ni", "Ti", "Ni", "Ni", "Ti", "Ti", "Si", "Ni", "Si", "Ni", "Si", "Ti", "Si", "Ni", "Ti", "Ti", "Ni", "Ni", "Ti", "Ni", "Si", "Ti", "Si", "Si", "Si", "Si", "Si", "Si", "Ni", "Ti", "Ni", "Ni", "Ni", "Si", "Si", "Si", "Si", "Si", "Si", "Si", "Si", "Si", "Si", "Si", "Si", "Si", "Si", "Si", "Si", "Si", "Si", "Si", "Si", "Si", "Si", "Si", "Si", "Si", "Si", "Si", "Si", "Si", "Si", "Si", "Si", "Si", "Si", "Si", "Si", "Si", "Si", "Si", "Si", "Si", "Si", "Si", "Si", "Si", "Si", "Si", "Si", "Si", "Si", "Si", "Si", "Si", "Si", "Si", "Si", "Si", "Si", "Si", "Si", "Si", "Si", "Si", "Si", "Si", "Si", "Si", "Si", "Si", "Si", "Si", "Si", "Si", "Si", "Si", "Si", "Si", "Si", "Si", "Si", "Si", "Si", "Si", "Si", "Si", "Si", "Si", "Si", "Si", "Si", "Si", "Si", "Si", "Si", "Si", "Si", "Si", "Si", "Si", "Si", "Si", "Si", "Si", "Si", "Si", "Si", "Si", "Si", "Si", "Si", "Si", "Si", "Ti", "Si", "Si", "Si", "Ti", "Si", "Ti", "Ti", "Si", "Si", "Ti", "Si", "Ti", "Si", "Ti", "Ni", "Ni", "Ti", "Ni", "Ni", "Ni", "Ti", "Ni", "Ni", "Ti", "Si", "Si", "Si", "Si", "Ni", "Si", "Ti", "Ni", "Ni", "Ni", "Ti", "Ni", "Ni", "Ni", "Ni", "Ni", "Ti", "Ti", "Ti", "Ti", "Ti", "Ti", "Ti", "Ti", "Ti", "Ti", "Ti", "Ti", "Ti", "Ti", "Ni", "Ni", "Ni", "Ni", "Ni", "Ni", "Ni", "Ni", "Ni", "Ni", "Ni", "Ni", "Ni", "Ni", "Ni", "Ni", "Ti", "Ti", "Ti", "Ti", "Ti", "Ti", "Ti", "Ti", "Ti", "Ti", "Ti", "Ti", "Ti", "Ti", "Ti", "Ti", "Ni", "Ni", "Ni", "Ni", "Ni", "Ni", "Ni", "Ni", "Ni", "Ni", "Ni", "Ni", "Ni", "Ni", "Ni", "Ni", "Ti", "Ti", "Ti", "Ti", "Ti", "Ti", "Ti", "Ti"], "cartesian_positions_angstrom": [[1.423, -6.666, -16.047], [-2.978, -5.6, -15.754], [-2.561, -13.95, -15.534], [-0.036, -0.915, -15.438], [2.492, -10.259, -15.489], [-1.036, -11.621, -15.296], [-4.331, -8.104, -15.3], [1.257, -12.562, -15.387], [0.928, -3.912, -15.494], [0.309, -9.176, -15.166], [-4.069, -3.277, -15.347], [-5.391, -5.53, -15.193], [-1.521, -3.287, -15.159], [-2.263, -9.486, -15.092], [-0.596, -5.724, -14.936], [-4.249, -11.535, -14.315], [-1.867, -7.366, -13.825], [1.722, -5.502, -13.79], [1.076, -10.966, -13.539], [3.492, -10.484, -13.472], [0.697, -7.507, -13.548], [-3.185, -4.534, -13.448], [0.87, -2.792, -13.38], [-2.195, -12.803, -13.318], [-1.096, -1.225, -13.301], [-5.714, -3.985, -13.116], [-3.563, -1.929, -13.147], [-3.784, -9.208, -13.042], [-4.134, -6.448, -12.795], [-1.318, -10.222, -12.717], [-0.027, -5.181, -12.45], [-1.464, -3.419, -12.322], [1.793, -9.201, -11.868], [-3.614, -11.578, -11.731], [-5.502, -7.993, -11.678], [-0.408, -7.611, -11.61], [0.412, -11.615, -11.364], [0.06, -0.476, -11.41], [-2.821, -7.883, -11.471], [-2.029, -5.825, -11.24], [1.912, -6.521, -11.298], [-1.681, -12.787, -11.127], [-5.914, -5.824, -11.12], [-1.87, -1.675, -10.959], [-3.966, -4.99, -10.466], [-3.756, -13.722, -10.384], [-3.851, -2.616, -10.36], [-0.074, -5.104, -10.111], [-0.084, -9.627, -10.134], [-3.625, -9.621, -10.204], [-0.039, -2.717, -9.985], [2.017, -9.556, -8.942], [-2.074, -5.732, -8.914], [-1.854, -13.454, -8.89], [-5.726, -5.777, -8.846], [-5.778, -9.61, -8.825], [-2.012, -1.948, -8.751], [-1.89, -9.68, -8.663], [1.92, -11.492, -7.533], [-5.797, -3.843, -7.526], [-1.939, -7.645, -7.502], [1.937, -7.699, -7.492], [-5.726, -7.682, -7.483], [-1.971, -3.883, -7.46], [-1.889, -11.621, -7.409], [-3.829, -7.697, -6.104], [-3.888, -3.846, -6.116], [0.041, -11.538, -6.102], [-0.003, -7.684, -6.136], [-0.0, -3.856, -6.138], [-0.012, 0.013, -6.141], [-3.846, -11.547, -6.108], [-3.846, -5.77, -4.76], [-3.846, -1.923, -4.76], [0.0, -9.616, -4.76], [0.0, -5.77, -4.76], [0.0, -1.923, -4.76], [-3.846, -13.462, -4.76], [-3.846, -9.616, -4.76], [-1.923, -9.616, -3.4], [-1.923, -5.77, -3.4], [-1.923, -1.923, -3.4], [1.923, -9.616, -3.4], [1.923, -5.77, -3.4], [-5.77, -5.77, -3.4], [-1.923, -13.462, -3.4], [-1.923, -7.693, -2.04], [-1.923, -3.846, -2.04], [1.923, -11.539, -2.04], [1.923, -7.693, -2.04], [-5.77, -7.693, -2.04], [-5.77, -3.846, -2.04], [-1.923, -11.539, -2.04], [0.0, -11.539, -0.68], [0.0, -7.693, -0.68], [0.0, -3.846, -0.68], [3.846, -11.539, -0.68], [-3.846, -11.539, -0.68], [-3.846, -7.693, -0.68], [-3.846, -3.846, -0.68], [0.0, -9.616, 0.68], [0.0, -5.77, 0.68], [0.0, -1.923, 0.68], [-3.846, -13.462, 0.68], [-3.846, -9.616, 0.68], [-3.846, -5.77, 0.68], [-3.846, -1.923, 0.68], [-1.923, -1.923, 2.04], [1.923, -9.616, 2.04], [1.923, -5.77, 2.04], [-5.77, -5.77, 2.04], [-1.923, -13.462, 2.04], [-1.923, -9.616, 2.04], [-1.923, -5.77, 2.04], [1.923, -11.539, 3.4], [1.923, -7.693, 3.4], [-5.77, -7.693, 3.4], [-5.77, -3.846, 3.4], [-1.923, -11.539, 3.4], [-1.923, -7.693, 3.4], [-1.923, -3.846, 3.4], [0.0, -3.846, 4.76], [3.846, -11.539, 4.76], [-3.846, -11.539, 4.76], [-3.846, -7.693, 4.76], [-3.846, -3.846, 4.76], [0.0, -11.539, 4.76], [0.0, -7.693, 4.76], [0.047, -1.914, 6.111], [-3.84, -13.463, 6.125], [-3.887, -9.608, 6.121], [-3.868, -5.771, 6.132], [-3.868, -1.927, 6.131], [0.039, -9.62, 6.099], [0.003, -5.776, 6.128], [-1.91, -9.617, 7.385], [-1.889, -1.899, 7.414], [-1.94, -5.752, 7.476], [-1.945, -13.499, 7.523], [1.941, -9.612, 7.497], [-5.76, -5.757, 7.542], [1.894, -5.769, 7.527], [-1.911, -11.5, 8.748], [1.985, -11.562, 8.81], [-1.903, -7.732, 8.783], [-1.93, -3.78, 8.794], [-5.863, -7.695, 8.862], [-5.685, -3.856, 8.964], [1.899, -7.7, 8.878], [0.022, -11.479, 10.06], [-3.824, -7.892, 10.053], [-3.769, -11.462, 10.149], [0.019, -0.061, 10.251], [-3.711, -3.452, 10.277], [-0.15, -3.779, 10.33], [-0.087, -7.622, 10.26], [-2.501, -5.631, 10.828], [0.066, -9.676, 11.498], [-3.526, -13.438, 11.524], [-0.288, -13.028, 11.722], [-5.598, -7.379, 11.616], [-4.1, -9.63, 11.73], [2.018, -7.968, 11.752], [-5.621, -3.924, 11.92], [0.062, -1.917, 11.951], [-0.044, -5.719, 11.763], [2.288, -11.452, 12.337], [-1.91, -9.918, 12.745], [-2.864, -3.335, 12.811], [-3.985, -5.807, 12.876], [-0.686, -7.572, 13.766], [1.711, -5.597, 13.14], [-4.321, -13.198, 13.543], [-1.875, -12.694, 13.703], [-1.817, -5.641, 13.344], [0.592, -9.972, 13.72], [-3.853, -10.782, 13.837], [-3.62, -8.239, 13.998], [-0.935, -2.157, 13.962], [-7.213, -3.911, 13.977], [-6.054, -6.293, 14.133], [1.759, -7.897, 14.21], [0.906, -12.498, 14.261], [-0.129, -4.414, 14.145], [-4.885, -3.703, 14.537], [-1.644, -9.812, 14.907], [2.33, -10.276, 15.217], [-3.42, -5.716, 15.51], [-0.536, -13.381, 15.916], [-4.616, -12.08, 16.021], [-3.745, -9.776, 16.151], [-2.324, -3.283, 15.788], [-0.964, -5.687, 15.897], [-6.013, -4.969, 16.132], [-2.271, -7.808, 16.153], [0.26, -3.287, 16.09], [0.522, -11.2, 16.066], [-2.968, -13.997, 16.032], [1.478, -5.986, 15.815], [0.146, -8.658, 16.147], [-0.802, -0.967, 16.198], [-1.83, -11.336, 16.72], [-4.882, -7.665, 16.627], [-2.695, -9.128, 18.345], [-4.053, -11.646, 18.267], [2.234, -10.219, 17.899], [-4.508, -3.773, 17.829], [0.59, -12.654, 18.161], [-6.192, -5.972, 18.298], [0.241, -4.57, 18.184], [-1.095, -6.906, 18.126], [-0.267, -10.024, 18.156], [-1.946, -13.228, 18.159], [-3.312, -15.348, 18.126], [-2.218, -4.582, 17.955], [-1.036, -2.348, 18.114], [-3.561, -6.562, 18.13], [-5.234, -9.486, 18.189], [1.187, -7.782, 18.125], [-2.373, -7.551, 20.218], [-3.995, -10.301, 20.233], [2.33, -8.756, 20.2], [-0.602, -13.858, 20.091], [1.018, -11.024, 20.077], [-5.889, -4.507, 20.218], [0.415, -3.093, 20.225], [-1.011, -5.411, 20.242], [-0.163, -8.816, 20.228], [-1.552, -11.388, 19.901], [-3.164, -13.747, 20.244], [-2.121, -3.206, 20.136], [-0.738, -0.771, 20.107], [-3.623, -5.458, 20.314], [-4.919, -7.919, 20.121], [1.255, -6.429, 20.33], [-2.617, -9.352, 21.886], [-4.203, -11.646, 22.259], [2.079, -10.236, 22.242], [-4.677, -3.471, 22.21], [0.63, -12.649, 21.984], [-6.035, -5.947, 22.36], [0.251, -4.499, 22.262], [-1.331, -6.875, 22.466], [-0.429, -10.416, 22.126], [-1.89, -12.707, 22.121], [-3.368, -15.208, 22.213], [-2.358, -4.523, 22.25], [-0.91, -2.174, 22.178], [-3.83, -7.092, 22.289], [-5.159, -9.303, 22.339], [0.982, -7.944, 22.299], [-2.63, -8.401, 24.087], [-4.055, -10.356, 24.415], [2.309, -8.768, 24.31], [-0.588, -13.529, 24.205], [0.831, -11.337, 24.166], [-5.795, -4.232, 24.246], [0.296, -3.009, 24.263], [-0.956, -5.156, 24.233], [-0.174, -9.0, 24.305], [-1.746, -11.241, 24.184], [-3.089, -13.655, 24.241], [-2.206, -2.983, 24.145], [-0.655, -0.7, 24.216], [-3.596, -5.459, 24.235], [-4.963, -7.991, 24.637], [1.155, -6.566, 24.437]]}}], "notes_on_the_results": {"notes": ["at electron barriers under 0.11 eV the Fermi level is inside r²SCAN's own conduction band, whose electrons may hold the barrier up", "in all of its cells the two crystals have mixed, so the interface isn't abrupt: the barrier there is that of the mixed layer found, and not of the contact's own crystal and face, and the interface energy includes the heat of that reaction, as far as this thin cell and short search let it go", "the search could add or remove atoms at the chemical potentials given, as if from a reservoir, and the interface energy includes what that gained; had the two crystals been their only source, with pure elements left over, the same cells would give 0.02 J/m², or less if those elements reacted in turn"]}, "run_times": ["structure search with the learned potential PET-MAD, 7 runs (102 to 282 atoms): 744 to 1,211 s each on 16 vCPUs (AMD EPYC, Intel Xeon).", "r²SCAN relaxation in our DFT code, 2 runs (102 to 192 atoms): 231 to 257 s each on 16 vCPUs (AMD EPYC).", "r²SCAN single point in our DFT code (192 atoms): 1,569 s on 16 vCPUs (AMD EPYC).", "r²SCAN single point in our DFT code (102 atoms): 172 s on 16 vCPUs (Intel Xeon).", "r²SCAN relaxation in our DFT code (267 atoms): 424 s on 60 vCPUs (AMD EPYC).", "r²SCAN single point in our DFT code (267 atoms): 251 s on 60 vCPUs (AMD EPYC)."]}